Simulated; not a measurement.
{"material": "amorphous SiO₂/largely crystalline HfO₂ with an oxide layer of 75% Sm and 25% Ga", "family": "dipole layers between amorphous silica and largely crystalline hafnia", "design": {"dopant": "Sm", "codopant": "Ga", "share": 25}, "added_cations_1e14_per_cm2": {"Ga": 1.81, "Sm": 5.44}, "method": "Learned potentials made this structure. NEP89 quenched the two films, and PET-MAD relaxed them, and then, with every mass set to 25 u, melted the middle of the stack at 5000 K, held it at 3200 K for 4.5 ps, cooled it to 1400 K in 9 ps and then to 100 K, and relaxed it. r²SCAN in our DFT code at 500 eV (PAW, Γ point, dipole correction) then relaxed it for up to 12 steps, towards 0.12 eV/Å. Atoms tagged 0 stayed where the potentials put them, and those tagged 2 moved as one body. The undoped stacks' and crystalline oxides' values were calculated beforehand in our DFT code, with the same PAW files. A threshold shift is the vacuum step of a blank, which is the same stack with a layer of HfO₂, less this stack's. The learned potential is poor for open 4f shells, so it melted Y in place of Sm, and only the DFT relaxation tells the two apart. There Sm is trivalent, with its 4f electrons held in the core, so their levels are left out of the gap.", "check_against_measurements": "This method missed its check: for six elements, differences between mean shifts were 0.32 V off, where 0.25 was allowed and predicting no change gives 0.44. That supports a large change's direction, and not its size. The other quantities are unchecked. No measured shift was compared for Ga. No measured shift was compared for Sm.", "limits": "There is no silicon channel, gate metal or fixed charge, and the layer was put at the interface by hand. The potentials have no explicit long-range electrostatics. PET-MAD's energies favour large dipoles more than r²SCAN's do, so it probably exaggerates differences between layers. The slab's free faces can set its gap. The melt's height is fixed by an assumed volume for each oxide, which the added thickness mostly repeats.", "note": "This is one small glass. Its step scatters from glass to glass by 0.6 to 1.2 V, depending on the layer, so only the mean of many is a prediction. A state's shares are as our DFT code divides it among the atoms, and another division would give other shares.", "caution": "Some of these results are doubtful; see the notes after them.", "zero_of_the_shifts": "The blank only adds HfO₂ to HfO₂, which should shift nothing, yet its vacuum step lies 0.26 ± 0.05 V from that of the stack with no layer, for an unknown cause. So the zero of these shifts is unsure by about that much, and those from the blank were mostly more negative than the measured ones.", "threshold_shift_of_all_cells_V": {"mean": -0.354, "standard_error": 0.072, "cells": 126, "mean_from_the_stack_with_no_layer": -0.102}, "r2SCAN": {"vacuum_step_hafnia_less_silica_eV": -0.463, "slab_gap_eV": 4.139, "highest_filled_state_shares": {"O": 0.95, "Si": 0.0, "Hf": 0.05, "Ga": 0.0, "Sm": 0.0}, "lowest_empty_state_shares": {"O": 0.58, "Si": 0.06, "Hf": 0.11, "Ga": 0.19, "Sm": 0.07}, "threshold_shift_V": -1.214, "largest_force_left_eV_per_angstrom": 1.313, "dopants": {"Ga": {"effective_coordination_number": 4.35, "oxygen_bond_angstrom": 1.883, "share_of_its_oxygens_on_Si": 0.38, "share_of_its_oxygens_on_Hf": 0.62}, "Sm": {"effective_coordination_number": 5.53, "oxygen_bond_angstrom": 2.319, "share_of_its_oxygens_on_Si": 0.33, "share_of_its_oxygens_on_Hf": 0.77}}, "Si_O_Si_bridges": 41, "oxygens_on_one_Si": 14, "O_O_bonds": 0}, "structure_from_the_learned_potentials": {"cell_angstrom": [10.5, 10.5, 29.0], "elements": "O O O O Si O O Si Si Si O O Si O O O O Si Si O O O O O Si Si O Si O O O O O Si Si Si O Si Si Si Si O O O O O O Si O O O O O O O O O O Si Si Si O O Si O O Si O O O Si O O O Hf O O Hf O O O Hf O O Hf O Hf Hf O O O O Hf Hf Hf O O O Hf Hf O O O O O O O Hf Hf Hf Hf O O Hf Hf O O O O Hf O O Hf Hf O Hf O Hf O O O Hf O O O O O O Hf O O O O O O O Ga O Ga O O O Sm Sm Sm Sm Sm O O Sm O O O O", "tags": "01001011111001110110111010011010100000000111001001101010000100000110111021211212122221222112111221122222221111111222111112112112121212122222121111111111111111111111", "positions_angstrom": [[6.782, 2.084, 7.352], [9.71, 7.955, 10.4], [2.41, 1.189, 8.149], [6.141, 0.869, 5.112], [10.464, 6.978, 11.45], [6.708, 7.78, 6.38], [2.308, 8.28, 14.382], [10.349, 1.96, 10.828], [10.073, 4.93, 9.611], [2.462, 9.254, 17.851], [2.003, 2.214, 13.504], [4.824, 8.987, 5.233], [7.979, 6.825, 6.798], [3.726, 0.7, 10.388], [4.629, 5.827, 10.077], [0.611, 5.754, 10.59], [10.348, 5.186, 8.034], [2.346, 0.492, 9.6], [8.366, 7.234, 9.729], [9.706, 1.882, 7.754], [1.29, 1.337, 10.458], [6.024, 4.686, 12.044], [8.611, 5.59, 9.864], [5.014, 4.557, 7.549], [4.844, 1.82, 10.636], [10.426, 5.354, 6.418], [1.465, 5.712, 5.966], [0.679, 1.294, 13.554], [2.077, 9.427, 9.239], [2.702, 5.34, 8.244], [10.15, 3.413, 10.15], [10.083, 3.88, 5.862], [10.156, 1.945, 12.428], [9.359, 0.531, 8.589], [7.016, 2.098, 5.739], [4.957, 0.007, 5.84], [5.346, 5.989, 5.29], [6.513, 0.741, 8.209], [1.21, 9.049, 7.872], [5.143, 7.518, 5.9], [9.977, 2.309, 6.208], [7.098, 7.574, 10.622], [7.493, 8.099, 14.308], [3.316, 4.947, 12.221], [9.336, 6.486, 5.923], [7.905, 10.429, 8.227], [4.997, 2.173, 12.184], [2.366, 6.455, 7.117], [0.948, 1.643, 5.873], [3.162, 0.241, 17.652], [6.064, 1.339, 9.68], [7.331, 5.355, 6.988], [9.285, 6.478, 12.476], [8.602, 1.874, 5.399], [4.319, 3.494, 10.047], [1.222, 7.476, 7.662], [6.362, 3.542, 5.339], [3.753, 7.246, 6.763], [2.174, 0.802, 6.553], [1.088, 8.848, 13.461], [5.979, 4.816, 6.269], [10.334, 9.829, 8.148], [5.356, 10.391, 7.438], [4.13, 4.898, 8.865], [1.809, 9.721, 6.525], [1.226, 7.705, 12.234], [4.591, 4.703, 11.315], [3.577, 0.885, 5.732], [9.298, 0.935, 10.141], [10.085, 8.773, 14.013], [8.931, 8.197, 14.999], [8.545, 7.534, 8.118], [7.684, 5.567, 22.061], [2.589, 3.723, 19.634], [2.432, 6.686, 22.358], [0.859, 9.163, 17.664], [9.897, 4.195, 19.846], [9.434, 1.435, 22.359], [1.456, 4.074, 17.485], [7.682, 8.094, 21.869], [10.492, 1.084, 14.979], [4.182, 4.103, 23.458], [4.174, 2.846, 21.875], [5.932, 8.059, 23.821], [2.432, 1.438, 22.359], [7.328, 2.578, 14.816], [5.934, 6.685, 22.353], [4.181, 9.352, 23.456], [2.435, 5.252, 23.888], [6.315, 4.728, 16.698], [0.658, 6.428, 17.873], [0.679, 8.093, 21.872], [6.757, 5.686, 18.458], [3.78, 1.939, 14.237], [4.661, 3.557, 19.91], [5.935, 5.251, 23.882], [0.68, 2.844, 21.877], [7.237, 7.63, 18.033], [4.26, 0.41, 19.516], [5.933, 1.435, 22.358], [9.433, 2.808, 23.83], [2.43, 8.06, 23.827], [5.932, 10.499, 23.884], [2.433, 0.001, 23.886], [4.182, 0.32, 22.066], [7.682, 2.843, 21.874], [7.656, 5.108, 14.089], [0.86, 5.405, 16.108], [8.459, 2.953, 19.661], [2.269, 2.24, 18.023], [7.421, 8.562, 19.848], [6.693, 4.048, 19.668], [0.572, 1.283, 18.19], [0.682, 9.348, 23.457], [7.683, 9.348, 23.455], [9.433, 10.498, 23.886], [8.389, 2.406, 17.657], [5.572, 9.387, 19.546], [6.13, 6.827, 20.226], [9.397, 7.509, 17.918], [9.003, 9.482, 18.944], [7.683, 0.318, 22.068], [2.775, 6.289, 13.607], [8.062, 3.792, 16.203], [9.432, 8.056, 23.824], [1.113, 5.07, 19.424], [2.503, 1.192, 20.179], [7.684, 4.101, 23.454], [5.686, 1.638, 20.304], [9.431, 5.25, 23.884], [3.512, 8.178, 17.222], [0.683, 4.1, 23.461], [4.8, 3.679, 14.473], [5.931, 2.811, 23.826], [2.85, 5.706, 15.549], [0.683, 0.317, 22.066], [0.684, 5.565, 22.068], [2.431, 2.81, 23.831], [9.434, 6.684, 22.355], [4.174, 8.095, 21.872], [9.366, 1.32, 20.313], [4.182, 5.569, 22.067], [9.133, 7.111, 19.905], [4.614, 5.306, 18.613], [2.709, 9.183, 19.5], [4.681, 7.113, 13.629], [9.502, 5.421, 13.998], [9.595, 6.773, 15.572], [6.45, 3.685, 13.653], [1.275, 10.35, 12.966], [4.382, 0.123, 14.58], [2.323, 6.452, 20.26], [4.104, 7.427, 19.507], [4.213, 4.285, 16.526], [9.598, 0.557, 16.826], [6.849, 6.825, 12.666], [0.48, 10.269, 19.815], [9.902, 4.147, 15.414], [4.37, 2.365, 18.367], [4.432, 8.664, 15.171], [8.585, 5.388, 17.678], [8.885, 9.03, 16.378], [3.052, 2.463, 16.085], [0.893, 5.608, 13.981]]}, "structure_after_r2SCAN": {"cell_angstrom": [10.5, 10.5, 29.0], "elements": "O O O O Si O O Si Si Si O O Si O O O O Si Si O O O O O Si Si O Si O O O O O Si Si Si O Si Si Si Si O O O O O O Si O O O O O O O O O O Si Si Si O O Si O O Si O O O Si O O O Hf O O Hf O O O Hf O O Hf O Hf Hf O O O O Hf Hf Hf O O O Hf Hf O O O O O O O Hf Hf Hf Hf O O Hf Hf O O O O Hf O O Hf Hf O Hf O Hf O O O Hf O O O O O O Hf O O O O O O O Ga O Ga O O O Sm Sm Sm Sm Sm O O Sm O O O O", "tags": "01001011111001110110111010011010100000000111001001101010000100000110111021211212122221222112111221122222221111111222111112112112121212122222121111111111111111111111", "positions_angstrom": [[6.782, 2.084, 7.352], [9.884, 8.043, 10.269], [2.41, 1.189, 8.149], [6.141, 0.869, 5.112], [10.668, 7.107, 11.333], [6.708, 7.78, 6.38], [2.519, 8.512, 14.191], [10.325, 2.012, 10.784], [10.117, 4.993, 9.622], [2.847, 9.65, 17.693], [2.149, 2.446, 13.276], [4.824, 8.987, 5.233], [7.979, 6.825, 6.798], [3.68, 0.716, 10.422], [4.804, 5.611, 10.143], [0.735, 5.815, 10.508], [10.348, 5.186, 8.034], [2.32, 0.486, 9.594], [8.484, 7.342, 9.718], [9.706, 1.882, 7.754], [1.232, 1.367, 10.351], [6.314, 4.664, 12.033], [8.69, 5.704, 9.935], [5.014, 4.557, 7.549], [4.702, 1.95, 10.382], [10.426, 5.354, 6.418], [1.465, 5.712, 5.966], [0.903, 1.442, 13.39], [2.08, 9.42, 9.235], [2.702, 5.34, 8.244], [10.13, 3.476, 10.141], [10.083, 3.88, 5.862], [10.222, 2.015, 12.384], [9.359, 0.531, 8.589], [7.016, 2.098, 5.739], [4.957, 0.007, 5.84], [5.346, 5.989, 5.29], [6.513, 0.741, 8.209], [1.21, 9.049, 7.872], [5.143, 7.518, 5.9], [9.977, 2.309, 6.208], [7.235, 7.814, 10.549], [7.712, 8.322, 14.236], [3.585, 4.946, 12.298], [9.336, 6.486, 5.923], [7.905, 10.429, 8.227], [4.914, 2.67, 11.836], [2.366, 6.455, 7.117], [0.948, 1.643, 5.873], [3.556, 0.628, 17.485], [6.007, 1.351, 9.639], [7.331, 5.355, 6.988], [9.528, 6.661, 12.399], [8.602, 1.874, 5.399], [4.123, 3.413, 9.746], [1.222, 7.476, 7.662], [6.362, 3.542, 5.339], [3.753, 7.246, 6.763], [2.174, 0.802, 6.553], [1.307, 9.043, 13.256], [5.979, 4.816, 6.269], [10.334, 9.829, 8.148], [5.356, 10.391, 7.438], [4.13, 4.898, 8.865], [1.809, 9.721, 6.525], [1.452, 7.874, 12.035], [4.806, 4.397, 11.409], [3.577, 0.885, 5.732], [9.253, 0.982, 10.132], [10.285, 8.985, 13.766], [9.193, 8.434, 14.84], [8.545, 7.534, 8.118], [8.124, 5.989, 21.953], [2.983, 4.129, 19.549], [2.872, 7.108, 22.25], [1.248, 9.494, 17.527], [10.301, 4.613, 19.761], [9.874, 1.856, 22.251], [1.9, 4.461, 17.394], [8.122, 8.515, 21.761], [10.864, 1.179, 14.856], [4.622, 4.524, 23.35], [4.614, 3.268, 21.767], [6.373, 8.48, 23.713], [2.872, 1.859, 22.251], [7.787, 2.779, 14.875], [6.374, 7.106, 22.245], [4.622, 9.773, 23.348], [2.875, 5.674, 23.78], [6.712, 5.118, 16.577], [1.035, 6.774, 17.723], [1.119, 8.514, 21.764], [7.135, 6.064, 18.35], [3.915, 2.298, 14.119], [5.046, 3.94, 19.799], [6.376, 5.672, 23.773], [1.12, 3.265, 21.768], [7.635, 8.0, 17.944], [4.684, 0.826, 19.355], [6.374, 1.857, 22.25], [9.873, 3.229, 23.721], [2.87, 8.481, 23.719], [6.372, 10.921, 23.776], [2.874, 0.423, 23.777], [4.622, 0.742, 21.957], [8.122, 3.264, 21.765], [7.998, 5.301, 14.061], [1.228, 5.718, 15.989], [8.848, 3.377, 19.623], [2.598, 2.592, 17.954], [7.828, 8.972, 19.725], [7.073, 4.467, 19.595], [0.948, 1.609, 18.066], [1.122, 9.77, 23.348], [8.123, 9.769, 23.346], [9.874, 10.919, 23.778], [8.71, 2.814, 17.654], [6.006, 9.819, 19.418], [6.601, 7.229, 20.129], [9.787, 7.865, 17.771], [9.32, 9.929, 18.73], [8.123, 0.74, 21.959], [3.042, 6.504, 13.41], [8.433, 4.145, 16.182], [9.872, 8.478, 23.716], [1.518, 5.478, 19.325], [2.954, 1.607, 20.051], [8.124, 4.523, 23.346], [6.087, 2.057, 20.173], [9.872, 5.672, 23.775], [3.883, 8.567, 17.056], [1.123, 4.521, 23.352], [5.196, 3.754, 14.405], [6.372, 3.232, 23.718], [3.182, 6.018, 15.36], [1.123, 0.738, 21.958], [1.125, 5.987, 21.959], [2.872, 3.232, 23.723], [9.875, 7.106, 22.246], [4.614, 8.517, 21.763], [9.78, 1.738, 20.212], [4.622, 5.991, 21.958], [9.659, 7.626, 19.787], [5.018, 5.679, 18.516], [3.113, 9.612, 19.339], [4.895, 7.369, 13.411], [9.826, 5.642, 13.92], [9.899, 7.032, 15.41], [6.884, 3.838, 13.688], [1.505, 10.532, 12.714], [4.61, 0.507, 14.246], [2.712, 6.864, 20.153], [4.532, 7.826, 19.357], [4.559, 4.592, 16.438], [9.81, 0.908, 16.741], [6.999, 6.945, 12.562], [0.845, 10.517, 19.742], [10.278, 4.417, 15.397], [4.741, 2.764, 18.215], [4.735, 9.01, 14.932], [8.976, 5.756, 17.628], [9.245, 9.288, 16.203], [3.251, 2.761, 15.942], [1.185, 5.816, 13.842]]}, "notes_on_the_results": {"known_limit": "Where our DFT code holds a lanthanide's 4f shell in the core, it uses pslibrary's PAW files with an added f projector. That projector was set by agreement with VASP, so a repeat in VASP isn't wholly independent. "}, "run_times": ["melt and quench of 2 cells with the learned potential PET-MAD, 64 runs (164 atoms): 3,313 to 5,301 s each on 4 vCPUs (AMD EPYC, Intel Xeon).", "r²SCAN relaxation in our DFT code, 128 runs (164 atoms): 157 to 1,051 s each on 16 vCPUs (AMD EPYC, Intel Xeon).", "HSE06 single point in our DFT code, 4 runs (164 atoms): 526 to 1,251 s each on 16 vCPUs (AMD EPYC, Intel Xeon)."]}